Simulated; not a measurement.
{"formula": "BaSrAgBi", "space_group": "F-43m", "property": "second-order optical susceptibility", "method": {"name": "r²SCAN perturbation theory to third order, for the electrons at low frequency with the ions held, on the structure from r²SCAN+rVV10", "program": "The DFT code, with our own scripts for the figures over directions", "known_error": "The error of these figures isn't known, since our tests against measurement counted no such run."}, "notes": ["The response has local fields but no excitons, and keeps r²SCAN's own gap, which is about 0.5 eV on its k-mesh, though a mesh can miss the band edges.", "A direction in square brackets is a lattice vector's.", "The values leave out spin–orbit coupling."], "caution": "Some of these results are doubtful; see the notes after them.", "values": {"powder_d_pm_per_V": null, "largest_d_with_pump_and_harmonic_polarised_alike_pm_per_V": null}, "structure": {"cell": {"a": 8.171}, "sites": [["Ba", "4a", 0, 0, 0], ["Sr", "4b", 0.5, 0.5, 0.5], ["Ag", "4c", 0.25, 0.25, 0.25], ["Bi", "4d", 0.75, 0.75, 0.75]], "relaxed_in": "r²SCAN+rVV10", "starting_structure": "a calculated one from the Alexandria database"}, "ground_state": {"method": "r²SCAN+rVV10", "program": "dft", "energy_above_hull_meV_per_atom": 77, "magnetic_order": "none"}, "notes_on_the_results": {"notes": ["This run failed a check, so its figures are only in these notes, as calculated, and aren't given as values. In r²SCAN+rVV10 the gap is only 0.20 eV, under our limit of 0.3 eV, below which a response of third order may be far off.", "d = χ⁽²⁾/2 in pm/V, with x, y and z along a, b and c: d₁₄ = +151, and symmetry gives the rest.", "Kurtz and Perry's root mean square over orientations, as for a powder, is 128 pm/V. With the pump and its harmonic polarised alike, d reaches 174 pm/V, along [111].", "The electrons' refractive index at low frequency is 5.469. Miller's ratio, the powder's d over the cube of the mean susceptibility of 28.9, is 0.005 pm/V. The run bounds its own numerical error at 0.13 pm/V in an entry of d.", "The remaining notes are on the crystal's structure and ground state.", "In r²SCAN+rVV10, a gap as narrow as this crystal's is often half the real one, or less."]}, "run_times": {"this_property": ["r²SCAN DFPT Raman tensors and χ⁽²⁾ with their ground state (4 atoms, 4×4×4 k-mesh, 9×9×9 k-mesh for the density and further k-points of its own for the field's response): 8.7 min on 16 vCPUs (Intel Xeon)."]}}